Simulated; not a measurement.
{"formula": "PuSbO5", "space_group": "C2/c", "property": "relaxed structure and formation energy", "method": {"name": "r²SCAN", "program": "dft", "known_error": "On compounds of Pa to Cm in our tests, with or without rVV10, it missed over 50 measured formation enthalpies by 0.07 to 0.08 eV per atom and 147 volumes by 2.2% on average."}, "notes": ["A learned potential took the relaxation's first steps, and DFT finished it. No distortion of lower symmetry was looked for, except any that an order of spins or orbitals brings, so the crystal may be unstable against one.", "The values with spin–orbit coupling rest on a further run, with no atom moved and the spins started along c. All the others leave it out. With Pa to Cm we haven't tested the coupling's effect on the formation energy against measurement, and it can differ much between functionals and between programs.", "The hull is built from a list of measured and predicted phases of these elements, in the same method. Most of those were relaxed by a learned potential and then loosely by DFT, which in a few left the potential's cell as it was.", "In our tests the cohesive energies of Th to Cm missed by up to 1 eV per atom.", "The density takes Pu's mass number as 244.", "A label such as O1 counts that element's sites, in the structure's order.", "Our list of phases has no other structure of this formula, so none was compared.", "A partly filled 5f shell has several states in r²SCAN, and a calculation can end in one that is up to 0.1 eV per atom above the lowest, with another gap and another ranking of the magnetic orders.", "The moments on plutonium are the spins alone, without the orbital moment, which opposes the spin and is usually as large or larger. The real moments on plutonium, and their order, may be quite different, or they may vanish.", "Plutonium has no stable isotope, so this crystal is radioactive.", "Its gap is called direct or indirect in the zone of the magnetic cell, which is twice as large as the crystal's primitive cell and folds its bands. r²SCAN puts the filled 5f levels of plutonium too high and the empty ones too low, so the real gap may be much wider than r²SCAN's, as it was by 1.5 to 2 eV in our tests of three dioxides.", "With spin–orbit coupling a gap in r²SCAN is usually too narrow, so it needn't be nearer the real one than the gap without.", "r²SCAN can choose the wrong magnetic order, or give one to a crystal that really has none."], "values": {"formation_energy_eV_per_atom": -2.261, "energy_above_hull_meV_per_atom": 0, "cohesive_energy_eV_per_atom": 5.12, "band_gap_eV": 1.35, "gap_is_direct": false, "least_direct_gap_eV": 1.37, "density_g_per_cm3": 7.64, "volume_Å3_per_atom": 13.84, "magnetic_order": "antiferromagnetic", "kind_of_order_is_decided_in_this_method": true, "net_moment_μB_per_formula_unit": 0.0, "formation_energy_with_spin_orbit_eV_per_atom": -2.298, "band_gap_with_spin_orbit_eV": 1.16, "dimensions_of_bonding": 3, "is_polar": false, "nearest_neighbours_Å": {"Pu–O": 1.92, "Sb–O": 1.93}, "neighbours": {"Pu": "7 O (2 at 1.92 and 5 at 2.27 to 2.47 Å, the nearest two 177° apart) [distorted PuO₇ pentagonal bipyramid]", "Sb": "6 O (2 at 1.93, 2 at 1.97 and 2 at 2.03 Å) [SbO₆ octahedron, angles 82 to 98°]", "O1": "2 Sb at 1.97 Å (149° apart) and 1 Pu at 2.47 Å", "O2": "1 Sb at 1.93 Å and 2 Pu at 2.27 and 2.41 Å", "O3": "1 Pu at 1.92 Å and 1 Sb at 2.03 Å"}, "shortest_distances_of_other_pairs_Å": {"Pu–Sb": 3.55, "Sb–Sb": 3.8, "Pu–Pu": 3.83}, "lowest_mixture_of_other_formulas": [{"formula": "Sb2O5", "space_group": "C2/c", "share_of_atoms": 0.5, "formation_energy_eV_per_atom": -1.415}, {"formula": "PuO2", "space_group": "Fm-3m", "share_of_atoms": 0.429, "formation_energy_eV_per_atom": -3.581, "structure_is_from": "the Materials Project"}, {"formula": "O2", "space_group": "C2/m", "share_of_atoms": 0.071, "formation_energy_eV_per_atom": -0.028, "structure_is_from": "the Materials Project"}], "energy_above_that_mixture_meV_per_atom": -17}, "structure": {"cell": {"a": 8.739, "b": 6.451, "c": 7.606, "beta": 115.38}, "sites": [["Pu", "4e", 0, 0.4641, 0.25], ["Sb", "4a", 0, 0, 0], ["O", "4e", 0, 0.0805, 0.25], ["O", "8f", 0.0129, 0.2959, 0.9744], ["O", "8f", 0.2437, 0.471, 0.3688]], "relaxed_in": "r²SCAN", "before_relaxation": {"source": "a guess, made by putting other elements into another crystal's structure, and relaxing or resizing it with learned potentials", "space_group": "C2/c", "cell": {"a": 8.754, "b": 6.482, "c": 7.56, "beta": 115.45}, "sites": [["Pu", "4e", 0, 0.4642, 0.25], ["Sb", "4a", 0, 0, 0], ["O", "4e", 0, 0.0846, 0.25], ["O", "8f", 0.0117, 0.296, 0.9699], ["O", "8f", 0.2449, 0.471, 0.3689]]}}, "notes_on_the_results": {"notes": ["Through its 7 O, Pu shares edges with 2 Pu and 2 Sb, and corners with 4 Sb. Through its 6 O, Sb shares edges with 2 Pu, and corners with 4 Pu and 2 Sb (Sb–O–Sb 149°).", "The formation energy is relative to distorted δ-Pu (not its usual form, antiferromagnetic in r²SCAN, unlike the real metal), rhombohedral Sb and O₂ molecules.", "The relaxed crystal is itself among the listed phases, one built by analogy with a form of PaSbO₅."]}, "run_times": {"relaxation_and_ground_state": ["The learned potential PET-OMat, first guess at the structure, which DFT may not use (14 atoms): 10 s on 4 vCPUs (Intel Xeon).", "r²SCAN single point, 9 runs (14 atoms): from 23 s (75 k-points, light settings) to 60 s (63 k-points, spin-polarised) on 4 vCPUs, summing to 6.6 min.", "r²SCAN single point, 21 runs (spin-polarised): from 27 s (28 atoms, 36 k-points, light settings) to 2.1 min (28 atoms, 48 k-points, light settings) on 16 vCPUs (AMD EPYC), summing to 20 min.", "r²SCAN single point (28 atoms, 150 k-points, spin-polarised): 7.5 min on 32 vCPUs (AMD EPYC).", "r²SCAN relaxation, 2 runs (spin-polarised): 2.1 min (14 atoms, 128 k-points, 8 steps) and 15 min (28 atoms, 150 k-points, 5 steps) on 16 vCPUs (AMD EPYC).", "r²SCAN single point with band energies, 4 runs (28 atoms, spin-polarised): from 2.4 min (16 k-points, bands at 14 k-points) to 5.8 min (150 k-points, bands at 67 k-points) on 16 vCPUs (AMD EPYC), summing to 18 min.", "r²SCAN+SOC single point with band energies, 2 runs (28 atoms, 16 k-points): 12 min (bands at 14 k-points) and 46 min (with a search for the band edges over many further k-points) on 16 vCPUs (AMD EPYC).", "Together these used 34 vCPU-hours."]}}